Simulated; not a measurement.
{"material": "amorphous P₉Te₆₅Se₂₆", "family": "selector and phase-change alloys", "design": {"base": "Te", "second": "Se", "second_percent": 26, "third": "P", "third_percent": 9, "fourth": null, "fourth_percent": 0}, "nominal_atomic_percent": {"P": 9.0, "Se": 26.0, "Te": 65.0}, "method": "One cell of this glass, which learned potentials quenched from the melt and DFT then relaxed. One cell's values scatter about the glass's. The melts were cooled under a load, which was chosen to bring six trial glasses near their measured densities. So fast a quench leaves more disorder than a real glass has, and the composition may really crystallise or unmix. VASP then calculated the cells in r²SCAN+rVV10 at one k-point, without spin. A cell counts as relaxed if no force is over 0.15 eV/Å. A learned potential proposes how the ions follow a strain or a field, and directions in which it slides are pinned. That can leave one cell's modulus a fifth too high. The moduli are Voigt's averages, an upper bound. Neighbours are counted within 0.4 Å of the sum of their covalent radii but not across four-membered rings, and their means are over the atoms. The mean bond length averages each kind of bond's median. The formation energy is from the elements' crystals and molecules, whose runs had their own cutoff and k-meshes, with no correction. The electrons' responses are plain r²SCAN's. The spectrum is of independent electrons on a finer mesh, with the empty bands raised by HSE06's shift. Tauc's line is fitted where α is 100,000 to 400,000 per cm. The index is at 1550 nm, from that spectrum alone. The index leaves out the defects' absorption, below the Tauc gap or under 0.25 eV in r²SCAN. A nearly gapless cell's index can be a fifth from the others'.", "check_against_measurements": {"summary": "Against measurements on chalcogenide films and glasses, this method's mean error, and its root-mean-square error in a change, were: density 3% low and 4% (32 cases, and 1 with no value); Young's modulus 14% low and 20% (32 cases); index 7% high and 11% (18 cases); dielectric constant κ 4% high and 24% (8 cases, and 2 with no value); Tauc gap 22% low and 29% (27 cases). Over amorphous materials of all sorts, they were 1% high and 2% for 50 bond lengths, and 1% high and 13% for 53 coordination numbers. Between like materials the Tauc gap did no better than predicting no change. There were too few cases to judge dielectric constant κ. No formation energy or thermal conductivity was compared.", "properties": {"density": {"bar": "met", "least_change_taken_as_resolved": "10%"}, "Young's modulus": {"bar": "missed, with an error in a change of 20%, against a bar of 13% and 44% for predicting no change", "least_change_taken_as_resolved": "22%"}, "refractive index": {"bar": "missed, with an error in a change of 11%, against a bar of 3.5% and 22% for predicting no change", "least_change_taken_as_resolved": "13%"}, "mean bond length": {"bar": "missed, with an error in a change of 2.7% among films, against a bar of 2% and 22% for predicting no change", "least_change_taken_as_resolved": "4%"}, "mean coordination number": {"bar": "missed, with an error in a change of 13% (15% among films), against a bar of 10% and 69% for predicting no change", "least_change_taken_as_resolved": "17%"}}, "failed": {"Tauc gap, between like materials": "an error in a change of 29%, against a bar of 9% and 24% for predicting no change"}}, "atoms_in_the_cell": {"P": 8, "Se": 26, "Te": 64}, "density_g_per_cm3": 5.258, "mean_coordination": 2.224, "mean_bond_length_angstrom": 2.663, "formation_energy_ev_per_atom": 0.106, "failures": ["It gave no elastic constants. The learned potential, which proposes the ions' moves, kept sliding into other minima."], "structure_from_the_learned_potential": {"cubic_cell_side_angstrom": 14.765, "positions_angstrom": {"P": [[10.962, 14.366, 0.827], [11.71, 9.733, 10.18], [1.565, 8.738, 13.454], [0.49, 7.103, 0.741], [10.013, 10.345, 8.863], [2.84, 10.882, 11.055], [4.688, 13.226, 9.124], [9.432, 12.868, 3.396]], "Se": [[5.863, 7.142, 6.775], [3.357, 10.183, 13.15], [9.553, 9.129, 7.132], [7.257, 13.045, 4.043], [2.706, 3.501, 3.474], [6.401, 12.681, 7.719], [1.945, 12.967, 11.513], [8.056, 4.332, 2.404], [2.401, 6.674, 12.792], [13.207, 9.63, 8.536], [2.419, 5.974, 0.382], [2.806, 12.807, 7.95], [10.575, 0.247, 13.395], [9.84, 10.747, 3.973], [9.231, 12.866, 1.064], [12.028, 7.93, 14.643], [4.915, 8.628, 0.794], [5.006, 11.409, 10.576], [10.633, 12.441, 8.268], [13.366, 4.056, 0.757], [5.659, 3.365, 14.192], [11.021, 7.771, 10.894], [10.294, 1.439, 1.901], [0.96, 8.842, 2.181], [8.153, 10.305, 10.068], [0.156, 9.252, 11.79]], "Te": [[9.153, 9.435, 12.362], [1.348, 13.283, 0.594], [14.293, 5.627, 2.569], [4.322, 1.597, 2.387], [11.287, 6.763, 3.808], [11.903, 3.505, 12.393], [13.065, 12.591, 11.681], [4.184, 4.067, 11.435], [3.964, 5.795, 5.669], [5.785, 6.482, 1.957], [13.007, 11.815, 5.426], [10.517, 13.498, 10.607], [6.306, 10.585, 4.009], [11.667, 4.54, 8.394], [10.428, 6.182, 0.856], [5.629, 13.88, 0.922], [7.543, 1.283, 4.983], [7.099, 11.16, 13.448], [5.116, 8.959, 8.421], [7.924, 4.404, 4.998], [14.055, 5.208, 12.419], [3.671, 1.525, 10.567], [3.254, 5.248, 9.023], [11.586, 0.762, 4.861], [0.284, 12.89, 9.597], [1.642, 7.779, 10.105], [1.537, 9.401, 6.999], [14.039, 6.176, 9.752], [9.286, 0.907, 7.088], [12.22, 8.007, 6.658], [13.142, 0.573, 7.17], [0.9, 3.8, 8.681], [4.677, 14.703, 13.137], [0.206, 7.161, 6.178], [7.827, 2.134, 0.777], [3.56, 7.622, 3.699], [4.612, 11.498, 6.071], [7.985, 0.325, 13.177], [4.911, 1.533, 6.361], [9.611, 5.014, 13.097], [14.616, 10.752, 0.789], [0.994, 1.271, 11.976], [14.563, 1.803, 1.193], [0.567, 13.089, 4.944], [2.073, 10.704, 4.584], [10.807, 10.2, 0.161], [6.599, 5.7, 14.066], [11.943, 1.889, 9.331], [13.698, 14.708, 13.622], [7.956, 6.484, 9.907], [3.65, 12.203, 1.937], [7.413, 4.167, 8.631], [2.036, 1.564, 7.197], [8.085, 2.577, 10.953], [13.466, 4.129, 6.242], [7.689, 0.32, 9.372], [4.011, 14.442, 4.431], [2.434, 1.373, 14.468], [0.932, 2.179, 4.655], [5.498, 7.419, 10.752], [11.59, 3.646, 4.305], [12.189, 10.863, 2.778], [8.706, 7.118, 4.721], [7.34, 9.534, 0.846]]}}, "structure_relaxed_by_dft": {"cubic_cell_side_angstrom": 14.897, "positions_angstrom": {"P": [[11.061, 14.759, 0.946], [11.843, 9.68, 10.262], [1.852, 8.901, 13.442], [0.496, 7.296, 0.738], [10.282, 10.467, 8.912], [3.014, 11.005, 10.891], [4.583, 13.474, 8.955], [9.577, 12.802, 3.311]], "Se": [[6.147, 7.149, 6.864], [3.78, 10.091, 12.833], [9.892, 9.514, 7.037], [7.515, 13.186, 4.167], [2.702, 3.445, 3.626], [6.235, 13.012, 7.431], [2.102, 13.0, 11.575], [8.289, 4.689, 2.349], [2.436, 6.735, 12.925], [13.385, 9.582, 8.652], [2.448, 6.194, 0.422], [2.75, 12.794, 7.829], [10.835, 0.355, 13.604], [9.548, 10.521, 3.405], [9.316, 13.25, 1.03], [12.124, 8.084, 14.546], [4.806, 8.798, 0.716], [5.149, 11.709, 10.388], [11.148, 12.546, 8.541], [13.496, 4.161, 0.781], [5.832, 3.598, 14.363], [10.981, 7.736, 10.905], [10.366, 1.782, 1.864], [0.957, 9.02, 2.192], [8.453, 10.607, 10.163], [0.441, 9.37, 11.748]], "Te": [[8.934, 9.146, 12.334], [1.348, 13.522, 0.719], [14.464, 5.787, 2.536], [4.365, 1.589, 2.632], [11.359, 6.841, 3.991], [11.896, 3.793, 12.535], [13.39, 12.514, 11.871], [4.355, 4.129, 11.386], [4.042, 6.273, 5.702], [5.73, 6.757, 2.045], [12.596, 11.543, 4.995], [10.852, 13.533, 10.891], [6.4, 10.776, 4.053], [11.856, 4.406, 8.731], [10.386, 6.428, 0.79], [5.774, 13.925, 1.113], [7.572, 1.619, 5.371], [7.267, 11.3, 13.367], [5.451, 8.917, 8.58], [7.864, 4.313, 6.002], [14.186, 5.304, 12.713], [3.622, 1.518, 10.928], [3.266, 5.086, 8.886], [11.687, 0.764, 5.134], [0.406, 13.017, 9.673], [1.789, 7.78, 10.081], [1.417, 9.636, 6.97], [14.32, 6.213, 9.997], [9.334, 0.529, 7.188], [12.428, 7.829, 6.897], [13.23, 0.474, 7.506], [0.825, 3.824, 8.799], [4.848, 0.01, 13.549], [0.283, 7.251, 6.21], [7.841, 2.452, 1.157], [3.998, 8.4, 3.954], [4.799, 11.092, 6.29], [8.186, 0.426, 13.462], [4.458, 1.706, 6.637], [9.556, 5.265, 13.254], [14.682, 10.896, 0.867], [1.105, 1.432, 12.26], [14.568, 1.848, 1.212], [14.73, 13.181, 4.758], [1.747, 11.13, 4.641], [10.773, 10.224, 14.302], [6.54, 5.985, 14.263], [11.929, 1.681, 9.614], [13.84, 14.509, 13.846], [8.233, 5.897, 9.807], [3.682, 12.383, 2.078], [7.002, 3.719, 8.625], [1.747, 1.474, 7.143], [8.219, 2.13, 11.213], [13.343, 4.174, 6.38], [7.916, 14.715, 9.655], [4.025, 14.613, 4.655], [2.466, 1.38, 14.778], [0.74, 2.156, 4.459], [6.086, 7.257, 10.878], [11.484, 3.796, 4.421], [12.066, 10.505, 2.417], [8.683, 7.231, 4.084], [7.247, 9.702, 0.677]]}}, "run_times": ["melt and quench on a learned NEP in LAMMPS, and an anneal on PET-MAD-S 1.6, 6 runs (98 to 102 atoms): 818 to 1,886 s each on 4 vCPUs (AMD EPYC).", "r²SCAN+rVV10 relaxation in VASP, 6 runs (98 to 102 atoms): 1,033 to 2,564 s each on 16 vCPUs (AMD EPYC, Intel Xeon).", "r²SCAN response to a field in VASP, with no result, 2 runs: 68 to 95 s each on 16 vCPUs (AMD EPYC, Intel Xeon).", "r²SCAN+rVV10 elastic constants in VASP, 4 runs (98 to 102 atoms): 1,258 to 2,364 s each on 16 vCPUs (AMD EPYC, Intel Xeon).", "HSE06 levels in VASP, 3 runs (98 to 102 atoms): 229 to 342 s each on 16 vCPUs (AMD EPYC, Intel Xeon).", "r²SCAN optical spectrum in VASP, 3 runs (98 to 102 atoms): 645 to 779 s each on 16 vCPUs (AMD EPYC).", "r²SCAN response to a field in VASP (102 atoms): 5,766 s on 16 vCPUs (AMD EPYC).", "r²SCAN+rVV10 force constants in VASP (102 atoms): 844 s on 16 vCPUs (Intel Xeon).", "r²SCAN+rVV10 elastic constants in VASP, with no result: 359 s on 16 vCPUs (Intel Xeon)."]}